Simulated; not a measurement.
{"material": "A free film of tetragonal (P4₂/nmc) HfO2 with (112) faces, 8 layers of cations thick, at its crystal's own lattice, with 2 × (H2O taken up) on each face of the cell", "series": ["A free film of tetragonal (P4₂/nmc) HfO2 with (112) faces, 8 layers of cations thick, at its crystal's own lattice, with both faces ended alike. What changes is the ending.", "A free film of HfO2 with faces that come from the fluorite cube's {110}, 8 layers of cations thick, at its crystal's own lattice, with 2 × (H2O taken up) on each face of the cell. What changes is the phase and its face.", "A free film of tetragonal (P4₂/nmc) HfO2 with (112) faces, 8 layers of cations thick, at its crystal's own lattice, with n × (H2O taken up) on each face of the cell. What changes is the number n.", "A free film of a compound in the phase tetragonal (P4₂/nmc) with (112) faces, 8 layers of cations thick, at its crystal's own lattice, with 2 × (H2O taken up) on each face of the cell. What changes is the compound."], "method": "Plane-wave PAW DFT in VASP 6.6.1, with static nuclei and a 600 eV cutoff, on a neutral periodic film of Hf16O36H8 with 14 Å of vacuum and a dipole correction. It was cut from the crystal's r²SCAN+rVV10 structure (indexed on a cell of 3.565, 3.565 and 5.157 Å at 90.0°, 90.0° and 90.0°), with a face of 5.042 × 7.212 Å at 90.0°. Energies are on a 2×1 k-mesh that is shifted off Γ. Levels are on a 2×2 one with Γ, which can miss a band's edge, and so are HSE06's energies, as differences from r²SCAN+rVV10's. One-shot HSE06 is HSE06's energy and levels on r²SCAN+rVV10's orbitals, without self-consistency. There is no vibrational energy, substrate or electrode. The learned potential PET-MAD, with an electrostatic term of ours, relaxed 559 arrangements of a face on 1 cut of the crystal, with the inside held, and then 96 whole films. It also relaxed 14 starts made from the forms that like films take at another thickness or strain, in a smaller cell or in a like compound. This film comes from such a start. With steps from PET-MAD, r²SCAN+rVV10 relaxed 7 structures, and this is the lowest that keeps the phase. The others ended +0.62, +0.63, +0.86, +0.89, -1.23 and -1.25 eV from it. One that only DFT keeps may have little or no barrier against leaving its phase. No larger cell was searched, and no other phase unless this film or a like one fell into it. Every atom was free, with no symmetry. The other functionals' values are single points on that structure and on its crystal's. By our own marks, a film keeps its phase if at most a twentieth of its middle layers' bonds break, as few are new, and as vectors they lie within 0.3 Å of the crystal's on average, and keep 40% of the differences between their lengths. A bond that moves by over 1.2 Å counts as broken.", "known_errors": ["r²SCAN+rVV10's adsorption energies of water, with no vibrations, against 10 heats measured on oxides' powders: 39% off on average (our mark is 25%), and 10 are too large in size; the changes between them are 59% off (mark 50%), and 26 of 33 go the right way. This missed our marks.", "r²SCAN+rVV10's adsorption energies of water and ammonia, with no vibrations, against 6 from thermal desorption off single faces of TiO2 and MgO: 24% off on average (our mark is 25%), and 5 are too large in size; the changes between them are 40% off (mark 50%), and 6 of 6 go the right way. This met our marks.", "r²SCAN+rVV10's surface energies with water, against 7 measured on powders: 62% off on average (our mark is 25%), and 0 are too large in size; the changes between them are 92% off (mark 50%), and 13 of 17 go the right way. This missed our marks.", "The crystals' ionisation energies in HSE06, one-shot or self-consistent, against 9 from photoemission on oxides and GaN: 7% off on average (our mark is 10%), and 3 are too large in size; the changes between them are 71% off (mark 50%), and 24 of 27 go the right way. This missed our marks.", "A search with twice the effort, from another seed, found a lower form, by over 0.02 J/m², in 3 of 34 films with an ending or moved ions that keep their phase. The largest gain was 0.09 J/m², or 8% of their mean surface energy.", "The records give the forms so found, but a film with no such start may have missed as much.", "With hydrogen on the faces, the levels depend on which of several nearly tied arrangements is lowest. In 33 of our first 94 watered films with several forms, those within 0.1 eV of each other differed by over 0.5 eV in the vacuum's step, and by up to 1.9 eV, or 30% of an ionisation energy.", "In PBEsol, Quantum ESPRESSO's energies for each area differ from VASP's by 1.1% on average, in 82 of our bare films.", "On average over the 348 of our bare HfO2 films that had both, one-shot HSE06 differs from self-consistent HSE06 by 0.3% in the energy for each area, +0.05 eV (+0.6%) in the ionisation energy and +0.13 eV (+2.5%) in the gap.", "Another code, our DFT code, with its own PAW files, puts the polar, antipolar and tetragonal crystals' r²SCAN+rVV10 energies over the monoclinic's within 2.1 meV per cation of VASP's, and within 3.5%."], "doubts": ["Some of these results are doubtful; see the notes after them."], "thickness_at_the_crystal's_density_nm": 1.44, "r²SCAN+rVV10_phase": "Of the 96 bonds that its middle has as cut, it has broken 0, and it has made 0 new. As vectors they lie 0.07 Å from the crystal's, and have 108% of the differences between their lengths. The coordination there is 6.6. So it keeps its phase. It is only metastable, as another film that was found lies 1.25 eV a cell (78 meV per cation) lower in r²SCAN+rVV10, at the same lattice. Of the 96 bonds that that one's middle has as cut, it has broken 12, and it has made 0 new. As vectors they lie 0.53 Å from the crystal's, and have 126% of the differences between their lengths. The coordination there is 6.8. So it has left its phase, as it was cut. Of the compound's crystals that we calculated, each turned and strained to fit, the nearest to its middle is polar orthorhombic (Pca2₁), with the atoms a root-mean-square 0.05 Å off, and the next is rhombohedral (R3), at 0.28 Å.", "energies": {"about": "The film's energy over that of its crystal and the gases, for the area of its two faces, so it's their mean. The cell takes up 4 H2O, as free molecules at 0 K.", "surface_energy_J_per_m2": {"r²SCAN+rVV10": 0.205, "r²SCAN": 0.057, "PBEsol": 0.089, "LDA": 0.047, "one-shot HSE06": 0.057, "spread_as_percent_of_the_main_value": 77}, "the_compound's_usual_phase": "monoclinic (P2₁/c)", "the_film's_energy_over_that_phase's_crystal_and_the_gases_meV_per_cation": {"r²SCAN+rVV10": 185.9, "r²SCAN": 163.7, "PBEsol": 160.1, "LDA": 127.8, "one-shot HSE06": 171.6}, "its_own_crystal's_part_of_that_meV_per_cation": {"r²SCAN+rVV10": 127.8, "r²SCAN": 147.5, "PBEsol": 134.8, "LDA": 114.6, "one-shot HSE06": 155.5}, "coverage": "5.50 × (H2O taken up) per nm²", "energy_of_the_change_from_the_bare_film_eV": {"for": "each (H2O taken up)", "r²SCAN+rVV10": -2.136, "r²SCAN": -2.016, "PBEsol": -1.832, "LDA": -2.118, "one-shot HSE06": -1.857, "methods_agree_on_the_sign": "yes"}}, "r²SCAN+rVV10_stress": {"about": "The film's stress beyond its crystal's, as the mean of its two faces. It's positive where a face would shrink, and x is along the cell's first axis.", "surface_stress_N_per_m": {"xx": -1.57, "yy": 2.05, "xy": 0.03}}, "levels_eV": {"the_top's_vacuum_over_the_bottom's": {"r²SCAN+rVV10": -0.02, "r²SCAN": -0.02, "PBEsol": -0.02, "LDA": -0.02}, "about_the_edges": "Against the vacuum beside each face. The film's own edges are its last filled and first empty levels, wherever in the film they lie. The crystal's edges are those of the bulk, placed by the mean potential at the middle layers' cations, so they leave out surface states and confinement.", "the_film's_own_edges": {"r²SCAN+rVV10": {"top": {"ionisation_energy": 6.96, "electron_affinity": 1.61}, "bottom": {"ionisation_energy": 6.98, "electron_affinity": 1.63}, "gap": 5.35}, "one-shot HSE06": {"top": {"ionisation_energy": 7.69, "electron_affinity": 1.11}, "bottom": {"ionisation_energy": 7.7, "electron_affinity": 1.13}, "gap": 6.58}}, "the_crystal's_edges": {"r²SCAN+rVV10": {"top": {"ionisation_energy": 6.94, "electron_affinity": 1.77}, "bottom": {"ionisation_energy": 6.96, "electron_affinity": 1.79}, "gap": 5.17}, "one-shot HSE06": {"top": {"ionisation_energy": 7.65, "electron_affinity": 1.31}, "bottom": {"ionisation_energy": 7.67, "electron_affinity": 1.32}, "gap": 6.35}}, "change_in_the_crystal's_ionisation_energy_from_the_bare_film_as_the_faces'_mean": {"r²SCAN+rVV10": 0.69, "one-shot HSE06": 0.69, "methods_agree_on_the_sign": "yes"}}, "r²SCAN+rVV10_structure": {"about": "Coordinations are Hoppe's effective ones, with their weighted bond lengths. An anion's charge is Bader's, with its hydrogens'. A face's anions are those down to 1.2 Å under its outer layer of cations.", "space_group_within_0.05_A": "P1", "its_cut_leaves_two_like_faces": true, "the_crystal": {"coordination": 6.8, "bond_A": 2.143, "bader_charge_e": 2.67, "anions": ["8 O on 4 cations at 2.21 Å, -1.34 e"]}, "layers_of_cations_from_the_top": {"coordination": [5.9, 6.3, 6.6, 6.5, 6.5, 6.6, 6.3, 5.9], "bond_A": [2.09, 2.12, 2.141, 2.134, 2.134, 2.141, 2.12, 2.09], "bader_charge_e": [2.67, 2.67, 2.67, 2.67, 2.67, 2.67, 2.67, 2.67]}, "spacings_between_them_A": [1.697, 1.879, 1.791, 1.817, 1.791, 1.878, 1.698], "their_changes_from_the_crystal's_percent": [-5.9, 4.2, -0.6, 0.8, -0.6, 4.2, -5.8], "each_face's_anions_and_any_foreign_ones_inside": {"top": ["2 O on 3 cations at 2.08 Å, -1.31 e", "2 OH on 1 cation at 1.98 Å, -0.67 e", "2 OH on 3 cations at 2.34 Å, -0.69 e"], "bottom": ["2 O on 3 cations at 2.08 Å, -1.31 e", "2 OH on 1 cation at 1.98 Å, -0.67 e", "2 OH on 3 cations at 2.34 Å, -0.69 e"]}, "cell_A": [[5.042, 0.0, 0.0], [0.0, 7.212, 0.0], [0.0, 0.0, 31.6]], "fractional_positions": {"H": "0.0745 0.2414 0.7789; 0.9133 0.7365 0.7781; 0.6169 0.1075 0.7346; 0.3812 0.6107 0.7342; 0.8833 0.7706 0.2654; 0.1189 0.2725 0.2654; 0.4207 0.6434 0.2214; 0.5803 0.1411 0.2211", "O": "0.0943 0.3433 0.7596; 0.8919 0.8398 0.7593; 0.7126 0.1225 0.7085; 0.2830 0.6246 0.7082; 0.2068 0.0689 0.6923; 0.7886 0.5690 0.6914; 0.2682 0.3634 0.6495; 0.7298 0.8644 0.6487; 0.7648 0.2940 0.6388; 0.2337 0.7978 0.6388; 0.7550 0.5980 0.5924; 0.2516 0.1001 0.5920; 0.2508 0.5494 0.5797; 0.7579 0.0517 0.5785; 0.2529 0.8446 0.5345; 0.7491 0.3464 0.5342; 0.7520 0.7907 0.5231; 0.2490 0.2924 0.5229; 0.7484 0.0888 0.4768; 0.2514 0.5895 0.4767; 0.2482 0.0348 0.4656; 0.7519 0.5355 0.4652; 0.2541 0.3297 0.4208; 0.7475 0.8306 0.4205; 0.7487 0.2812 0.4076; 0.2525 0.7823 0.4075; 0.7354 0.5842 0.3610; 0.2669 0.0855 0.3610; 0.2320 0.5166 0.3509; 0.7707 0.0170 0.3504; 0.2919 0.8117 0.3081; 0.7101 0.3118 0.3078; 0.7863 0.7561 0.2914; 0.2161 0.2584 0.2914; 0.3990 0.5402 0.2403; 0.6001 0.0387 0.2403", "Hf": "0.0057 0.3334 0.6985; 0.9876 0.8333 0.6984; 0.4805 0.0880 0.6452; 0.5131 0.5886 0.6443; 0.9972 0.3249 0.5854; 0.0014 0.8255 0.5853; 0.5027 0.0692 0.5287; 0.4960 0.5688 0.5286; 0.0026 0.3117 0.4712; 0.9959 0.8116 0.4711; 0.4974 0.0555 0.4146; 0.5016 0.5553 0.4143; 0.0163 0.7922 0.3550; 0.9839 0.2925 0.3550; 0.5093 0.0475 0.3013; 0.4912 0.5471 0.3013"}}, "notes_on_the_results": {"doubts": ["Any faces with which it leaves its phase are passed over, so its faces needn't be those that it has at other thicknesses.", "The bare film that its change counts from is only metastable, 0.30 J/m² over one that has left the phase, in r²SCAN+rVV10.", "No barrier towards the lower film was calculated, so this one may only rest on a shoulder on the way there."]}, "run_times": ["a crystal's r²SCAN+rVV10 relaxation in VASP, with steps from PET-MAD, 6 runs (12 atoms): 264 to 519 s each on 8 vCPUs (AMD EPYC).", "a search of the faces with the learned potential PET-MAD, 5 runs (48 to 60 atoms): 199 to 522 s each on 16 vCPUs (AMD EPYC, Intel Xeon).", "a film's r²SCAN+rVV10 relaxation in VASP, with steps from PET-MAD, 18 runs (48 to 60 atoms): 359 to 2,192 s each on 16 vCPUs (AMD EPYC, Intel Xeon).", "relaxations with the learned potential PET-MAD, 7 runs (48 to 60 atoms): 55 to 174 s each on 8 vCPUs (AMD EPYC, Intel Xeon).", "a film's single points in VASP, in r²SCAN+rVV10, r²SCAN, PBEsol and the LDA, with Bader's charges by critic2, 2 runs (48 to 60 atoms): 530 to 881 s each on 16 vCPUs (AMD EPYC).", "a film's one-shot HSE06 single point in VASP, after one in r²SCAN+rVV10, 2 runs (48 to 60 atoms): 748 to 941 s each on 16 vCPUs (AMD EPYC).", "a crystal's single points in VASP, in r²SCAN+rVV10, r²SCAN, PBEsol and the LDA, with Bader's charges by critic2, 2 runs (12 atoms): 172 to 288 s each on 8 vCPUs (AMD EPYC, Intel Xeon).", "a crystal's one-shot HSE06 single point in VASP, after one in r²SCAN+rVV10, 3 runs (12 atoms): 135 to 157 s each on 8 vCPUs (AMD EPYC).", "a crystal's r²SCAN+rVV10 relaxation in VASP, with steps from PET-MAD, 3 runs (12 to 24 atoms): 415 to 482 s each on 16 vCPUs (AMD EPYC).", "a crystal's single points in VASP, in r²SCAN+rVV10, r²SCAN, PBEsol and the LDA, with Bader's charges by critic2 (12 atoms): 176 s on 16 vCPUs (AMD EPYC).", "a film's HSE06 single point in VASP, after one in r²SCAN+rVV10 (48 atoms): 4,043 s on 32 vCPUs (AMD EPYC).", "a crystal's HSE06 single point in VASP, after one in r²SCAN+rVV10 (12 atoms): 984 s on 32 vCPUs (AMD EPYC).", "a molecule's r²SCAN+rVV10 relaxation in VASP, and its single points in the other functionals (3 atoms): 457 s on 16 vCPUs (AMD EPYC)."]}